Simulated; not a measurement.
{"formula": "PtAuBi6", "space_group": "R-3", "property": "electric field gradients and quadrupole couplings", "method": {"name": "r²SCAN+rVV10", "program": "dft", "known_error": "These runs use's own PAW data, which differ from the ground state's."}, "notes": ["Spin–orbit coupling is left out, which can move the gradients at and beside Pt, Au and Bi. In our tests it moved some heavy elements' by next to nothing, and Bi's in Bi₂Se₃ by over half.", "We haven't compared a gradient at Pt with measurement, so the known error doesn't cover it."], "caution": "Some of these results are doubtful; see the notes after them.", "structure": {"cell": {"a": 6.956, "c": 16.089}, "sites": [["Pt", "3a", 0, 0, 0], ["Au", "3b", 0, 0, 0.5], ["Bi", "18f", 0.0182, 0.2975, 0.752]], "relaxed_in": "r²SCAN+rVV10", "starting_structure": "a calculated one from the Alexandria database"}, "values": {"sites": {"Pt": {"Vzz_1e21_V_per_m2": 1.64, "asymmetry": 0.0}, "Au": {"Vzz_1e21_V_per_m2": 11.7, "asymmetry": 0.0, "isotope": "197Au", "quadrupole_coupling_size_MHz": 155, "highest_NQR_line_MHz": 77.6}, "Bi": {"Vzz_1e21_V_per_m2": -18.7, "asymmetry": 0.68, "Vzz_axis": "at 16° to its shortest bond (to Pt)", "isotope": "209Bi", "quadrupole_coupling_size_MHz": 191, "highest_NQR_line_MHz": 30.5}}}, "ground_state": {"method": "r²SCAN+rVV10", "program": "dft", "energy_above_hull_meV_per_atom": 60, "magnetic_order": "none"}, "notes_on_the_results": {"notes": ["The gradients are for atoms at rest. Vzz is the tensor's principal value of largest size. A coupling is the size of eQVzz/h, for the isotope's tabulated quadrupole moment Q (Stone, IAEA, INDC(NDS)-0833, 2021, and for Bi arXiv:2503.19488).", "By Löwdin's projections in the DFT code, Bi's p orbital along the axis of Vzz holds 1.09 electrons, and the two across it 1.02 each on average. These counts move charge from anions to cations, so they compare only between sites with like neighbours, and to about 0.03 electron. In our tests an imbalance of under 0.2 electron followed the gradient poorly.", "The gradient at Pt is what is left of large parts that cancel.", "The gradient at Au is less sure than the known error says. Those of linear gold(I) were 11 to 38% too small, and those of square-planar gold(III) up to 1.9 mm/s off, most of all where the measured one is near zero.", "At Pt and Au, a coarser mesh of k-points may change the gradient by up to a quarter, or by 0.04 × 10²¹ V/m² where it is small.", "The remaining notes are on the crystal's structure and ground state.", "Spin–orbit coupling takes the ground state's density of states at the Fermi level from 0.44 to 0.63 per eV per atom. So large a change may come from a sharp peak, and is then unreliable."]}, "run_times": {"this_property": ["r²SCAN+rVV10 single point with electric field gradients (8 atoms, 12×12×12 k-mesh): 57 s on 16 vCPUs (Intel Xeon).", "r²SCAN+rVV10 single point with electric field gradients on a coarser k-mesh as a check (8 atoms, 10×10×10 k-mesh): 56 s on 4 vCPUs (Intel Xeon).", "r²SCAN+rVV10 single point (8 atoms, 432 k-points): 14 s on 16 vCPUs (Intel Xeon).", "Together these used 23 vCPU-minutes."]}}